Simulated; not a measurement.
{"formula": "KSiH3", "space_group": "Pnma", "property": "band gap under pressure", "method": {"name": "r²SCAN, from cells of slightly less and more volume with the shape and atoms relaxed, at 0 K", "program": "dft", "known_error": "In our tests of r²SCAN on nine mostly stiff crystals without moments, the gap's dE/d ln V was on average 1.0 eV from the measured one and its dE/dP 7 meV per GPa, though a soft crystal's error per GPa can be many times that."}, "notes": ["The remaining notes are on the crystal's structure and ground state.", "The gap in r²SCAN is typically 20 to 30% too narrow, by our tests."], "structure": {"cell": {"a": 8.761, "b": 5.343, "c": 6.832}, "sites": [["K", "4c", 0.188, 0.25, 0.1529], ["Si", "4c", 0.0463, 0.25, 0.6533], ["H", "4c", 0.3745, 0.25, 0.8051], ["H", "8d", 0.0794, 0.0408, 0.8033]], "relaxed_in": "r²SCAN", "starting_structure": "a measured one from the Crystallography Open Database"}, "values": {"gap_slope_with_pressure_meV_per_GPa": -202, "gap_slope_with_log_volume_eV": 2.71, "least_direct_gap_slope_with_log_volume_eV": 2.71, "hydrostatic_bulk_modulus_GPa": 13.4}, "ground_state": {"method": "r²SCAN", "program": "dft", "energy_above_hull_meV_per_atom": 40, "band_gap_eV": 2.7, "magnetic_order": "none"}, "notes_on_the_results": {"notes": ["With 2% less and more volume (steps of 0.02 in ln V), and the shape and atoms relaxed, the pressure changes by +0.28 and −0.26 GPa, which is a bulk modulus of 13.4 GPa. Each 1% of volume changes a by 0.28%, b by 0.41% and c by 0.31%.", "The r²SCAN gap changes by −55 meV when squeezed and by +53 meV when stretched, so dE/d ln V is 2.71 eV and dE/dP is −201.7 meV per GPa.", "The gap stays direct, so the least direct gap has nearly the same slope."]}, "run_times": {"this_property": ["r²SCAN relaxation in a fixed cell, 6 runs (20 atoms, 120 k-points): from 7 s (1 step) to 13 s (4 steps) on 16 vCPUs (AMD EPYC), summing to 59 s.", "r²SCAN single point with band energies, 3 runs (20 atoms, 36 k-points, bands at 47 k-points): 6 to 9 s each on 16 vCPUs (AMD EPYC), summing to 22 s.", "Together these used 22 vCPU-minutes."]}}